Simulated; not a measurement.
{"formula": "Rh2Zn", "space_group": "C2/m", "property": "orbital make-up of the electronic states", "method": {"name": "r²SCAN, with Löwdin's projections of the states", "program": "our DFT code", "known_error": "In our tests on 61 crystals, our DFT code and VASP agreed within 0.05 eV on a centre and 1 point on a share nine times in ten, but another choice of orbitals often changes a share by 10 to 60% of itself, and typically moves a centre by 0.1 eV, or by 0.3 for an early metal's d and 0.7 for a metal's p."}, "notes": ["Our DFT code projects the states on free atoms' orbitals, made orthogonal by Löwdin's method, and our own script averages over energy, so counts and shares are approximate.", "A shell's centre is the mean energy of the middle 80% of its filled states, over all its element's atoms, and its marks are the means around their 10% and 90% points. Its count includes its share of the bonds, so a formally empty shell has one too.", "In our tests against measurement (in arXiv:1505.05245 and arXiv:2007.11150), r²SCAN put the d states of Zn and Cd 1.6 to 3.2 eV too high.", "Energies are from the Fermi level, and states are counted down to −12 eV, or −17 for Zn 3d. A shell may have gaps between its marks, so its centre is a mean and needn't be a level. Weight in a distant band can pull a mark far out, and the centre too.", "Densities of states are of both spins, and are converged to about 5%, except beside narrow peaks and in dips. Those at the Fermi level are averaged over about 0.1 eV, so beside a steep edge they take in its tail.", "The rest of the states lies in shells that aren't named, such as most elements' outer s, or in no orbital, as between the atoms. Most metals' empty p shells aren't projected on, so their neighbours' counts and shares take in part of that weight."], "structure": {"cell": {"a": 9.724, "b": 2.728, "c": 6.399, "beta": 105.76}, "sites": [["Rh", "4i", 0.1392, 0, 0.0195], ["Rh", "4i", 0.1938, 0, 0.635], ["Zn", "4i", 0.4712, 0, 0.6961]], "relaxed_in": "r²SCAN", "starting_structure": "a calculated one from the Alexandria database"}, "values": {"filled_shells": {"Rh 4d": {"electrons_per_atom": 8.4, "centre_eV": -2.72, "lower_mark_eV": -5.1, "upper_mark_eV": -0.6}, "Zn 3d": {"electrons_per_atom": 10.0, "centre_eV": -7.16, "lower_mark_eV": -7.5, "upper_mark_eV": -6.3}}, "states_at_the_fermi_level_per_eV_per_atom": 0.9, "mean_states_per_eV_per_atom_in_ranges_from_the_fermi_level": {"−1.5 to 0 eV": 1.09, "−0.3 to 0 eV": 1.1, "0 to 0.3 eV": 0.92, "0 to 1.5 eV": 0.61}, "shares_at_the_fermi_level_percent": {"Rh 4d": 91, "Zn 3d": 1, "the rest": 8}, "states_at_the_fermi_level_per_eV_per_atom_of_its_element": {"Rh 4d": 1.23, "Zn 3d": 0.021}}, "ground_state": {"method": "r²SCAN", "program": "our DFT code", "energy_above_hull_meV_per_atom": 75, "magnetic_order": "none"}, "notes_on_the_results": {"notes": ["Within 1.5 eV of the Fermi level the density of states, per eV and atom and averaged over about 0.1 eV, is highest (1.19) at −0.95 eV. Within 1.5 eV of the Fermi level it is lowest (0.34) at the upper end of that range."]}, "run_times": {"this_property": ["Our DFT code, r²SCAN single point with density of states (6 atoms, 1,014 k-points, 6,875-point k-mesh for the density of states): 20 s on 16 vCPUs (AMD EPYC)."]}}